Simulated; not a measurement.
{"formula": "Ti3Pd2Pt3", "space_group": "Immm", "property": "optical response and colour of a metal", "method": {"name": "r²SCAN", "program": "dft", "known_error": "In our tests on 21 metals, its reflectance near 633 nm missed the measured one by 4 percentage points in the median, but by 19 to 28 in copper, TiN and AuAl₂, and in an earlier test by 38 in VN."}, "notes": ["The spectrum is that of independent particles, without local fields or spin–orbit coupling. The free electrons' damping isn't calculated, but taken as 0.1 eV. The transitions between bands are smeared by 0.1 eV, and their lifetimes, which would smooth peaks and dips, are left out.", "A reflectance is a flat surface's at normal incidence, and the colour is that of its mirror reflection in daylight. They and ε are means over polarisations. The film is free-standing and has that mean ε, and the sunlight is AM1.5G. The sphere is far smaller than the wavelength, and a value for a range is a mean over photon energy. The dip is the lowest clear local minimum from 390 to 750 nm, and its place is only rough.", "The lowest plasmon is taken as the first energy at which ε₁ rises through zero with an ε₂ under 2, or under 5 if that zero is sharp. The strongest peak of energy loss can lie far higher. Over 8 eV ε₁ often grazes zero, so the plasmon can be many eV wide, and another zero could have counted. Its energy hasn't been tested against measurement."], "values": {"unscreened_plasma_energy_of_free_electrons_eV": 3.35, "least_unscreened_plasma_energy_over_polarisations_eV": 1.43, "polarisation_of_plasmon_and_onset": "along a", "lowest_plasmon_eV": 12.23, "interband_onset_eV": null, "reflectance_percent": {"450 nm": 52, "550 nm": 51, "633 nm": 51, "650 nm": 52}, "permittivity_at_633_nm": {"ε1": 9.0, "ε2": 23}, "dip_in_reflectance": {"wavelength_nm": 600, "reflectance_percent": 50}, "interband_ε2": {"0.5 eV": 31, "0.75 eV": 25, "1 eV": 26, "1.25 eV": 24, "1.5 eV": 26, "2 eV": 22, "3 eV": 22, "5 eV": 10}, "colour_CIELAB": {"L*": 77, "a*": 0, "b*": -1, "C*": 1}, "sunlight_absorbed_by_an_opaque_piece_percent": 46, "daylight_through_a_10_nm_film_percent": 19, "width_of_hyperbolic_range_eV": 0.16, "absorption_of_a_small_sphere_in_water_um2_per_um3": {"400 to 700 nm": 9.1, "700 to 1350 nm": 4.2}, "mean_interband_ε2_from_800_to_2500_nm": 26}, "structure": {"cell": {"a": 3.548, "b": 4.094, "c": 16.918}, "sites": [["Ti", "2a", 0, 0, 0], ["Ti", "4j", 0.5, 0, 0.3612], ["Pd", "4i", 0, 0, 0.2476], ["Pt", "2c", 0.5, 0.5, 0], ["Pt", "4j", 0.5, 0, 0.1144]], "relaxed_in": "r²SCAN", "starting_structure": "a calculated one from the Alexandria database"}, "ground_state": {"method": "r²SCAN", "program": "dft", "energy_above_hull_meV_per_atom": 30, "magnetic_order": "none"}, "notes_on_the_results": {"notes": ["The free electrons' plasma energy is 3.35 eV (5.0 along a, 2.6 along b and 1.4 along c). The plasmon is given for light polarised along a, where the crystal conducts best. That polarisation's ε₁ first rises through zero at 1.22 eV, but with an ε₂ of 18 that is too damped to count as a plasmon. The lowest zero that is sharp, or has little loss, is the plasmon at 12.23 eV.", "Up to 8 eV, the mean ε₂ of the transitions between bands has a local peak of 27 at 3.6 eV. For light polarised along a, the ε₂ of the transitions between bands is already over 1 at 0.3 eV, the lowest energy that is looked at, so no onset is given. A clear window, in which it stays under 1 just above the plasmon, is looked for only where the plasmon lies under 5 eV.", "At 633 nm, depending on the polarisation, it reflects 46% along a, 56% along b and 51% along c, a contrast of 10 points.", "The absorption of a small sphere of it in water has no strong, clear peak between 0.5 and 5 eV, but rises to 50 μm² per μm³ by 5 eV. The sphere's plasmon needs ε₁ near −3.5 and a small ε₂.", "From 0.66 eV to 0.82 eV the crystal is hyperbolic: ε₁ is negative for one polarisation and positive for another, and in both larger in size than ε₂. The loss matters least at 0.77 eV, where ε is −25 + 19i along a, 26 + 21i along b and 22 + 40i along c. Its lower end is set by the positive ε₁, and just beyond it ε is 20 + 20i along b. Its upper end is set by the negative ε₁, and just beyond it ε is −17 + 18i along a."]}, "run_times": {"this_property": ["r²SCAN single point with independent-particle optics (8 atoms, 512 k-points, 143 bands, k·p interpolation between the k-points): 3.0 min on 4 vCPUs (AMD EPYC)."]}}